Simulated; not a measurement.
{"formula": "Ca2SiO4", "space_group": "Pnma", "property": "refractive index and optical absorption", "method": {"name": "r²SCAN by independent particles, moved to HSE06's gap, without excitons, local fields, phonons or spin–orbit coupling", "program": "dft", "known_error": "In our tests on 54 crystals with direct gaps over 1.2 eV, it missed the refractive index measured below the gap by 3% on average, while Abbe numbers were about a quarter too high, and absorption near the edge was often only half the measured."}, "notes": ["The remaining notes are on the crystal's structure and ground state.", "The gap in r²SCAN is typically 20 to 30% too narrow, by our tests."], "structure": {"cell": {"a": 11.208, "b": 6.747, "c": 5.075}, "sites": [["Ca", "4a", 0, 0, 0], ["Ca", "4c", 0.2193, 0.25, 0.4904], ["Si", "4c", 0.4036, 0.25, 0.9272], ["O", "4c", 0.0391, 0.25, 0.7027], ["O", "4c", 0.4073, 0.25, 0.2475], ["O", "8d", 0.1623, 0.5555, 0.297]], "relaxed_in": "r²SCAN", "starting_structure": "a measured one from the Crystallography Open Database"}, "values": {"refractive_index_at_long_wavelengths": 1.65, "electronic_permittivity": 2.74, "refractive_index_at_589_nm": 1.67, "birefringence_at_long_wavelengths": 0.008, "birefringence_at_589_nm": 0.009, "abbe_number": 62, "onset_of_direct_absorption_at_1_per_μm_eV": 6.5, "onset_above_band_gap_eV": 0.57, "onset_of_direct_absorption_at_10_per_μm_eV": 7.39, "direct_absorption_at_589_nm_per_μm": 0, "efficiency_of_an_ideal_solar_cell_0.5_μm_thick_by_direct_absorption_percent": 0.0}, "measured": ["Measured: refractive index 1.655 (γ, greatest principal value, clinker mineral).", "Measured: refractive index 1.642 (powder, at 589 nm, least principal value, petrographic microscope).", "Measured: refractive index 1.654 (γ, at 589 nm, greatest principal value).", "Measured: size of the birefringence 0.012 (γ)."], "ground_state": {"method": "r²SCAN", "program": "dft", "energy_above_hull_meV_per_atom": 0, "magnetic_order": "none"}, "notes_on_the_results": {"notes": ["Every transition is moved up by 1.13 eV, which makes the least direct gap 6.06 eV, as in HSE06. The band gap in HSE06 is 5.93 eV, and without phonons nothing is absorbed between the two.", "The transition across r²SCAN's least direct gap, at Γ, is forbidden or nearly so: its Kane energy 2|p|²/m is under 0.01 eV. The first transition at that point whose mean Kane energy is 1 eV or more lies 0.48 eV higher.", "Direct absorption that is under 1 per μm, but can still matter in a thick piece, begins at the least direct gap of 6.06 eV.", "Some polarisation reaches 1 per μm at 6.26 eV, and at 6.78 eV all of them do, a spread of 0.52 eV. By axis, it is first reached at 6.54 eV along a, 6.26 eV along b and 6.78 eV along c.", "Up to 13 eV, the mean ε₂, smoothed, has a peak of 4.2 at 10.3 eV.", "The onsets share the error of HSE06's gap. In our tests on crystals other than halides to which it gave 4 to 6 eV, HSE06 missed 14 measured band gaps by 0.4 eV on average, nearly always too narrow, and 28 edges of absorption by as much, either way."]}, "run_times": {"this_property": ["HSE06 single point with band energies (28 atoms, 18 k-points, bands at 2 k-points): 79 s on 16 vCPUs (AMD EPYC).", "r²SCAN single point with independent-particle optics, 2 runs (28 atoms, 48 k-points): 21 s (1 k-point for the optics, 93 empty bands) and 6.9 min (123 empty bands) on 4 vCPUs (AMD EPYC).", "Together these used 50 vCPU-minutes."]}}